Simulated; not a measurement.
{"series": "Binding of L, with a charge of −1, to give Pb(II) with 2 × L, at a net charge of 0", "what_changes": "the ligand L", "about": "These values are gathered from the members' own records, and the series may have further members that aren't given here. A pair of members is compared in the methods that have both. The methods disagree on it if two put it in opposite orders, each by more than any stated margin, and it's otherwise too close to tell if one is within that margin. Signs are counted likewise. A percentage is null where the mean size is within the margin. Agreement between methods doesn't show that they're right.", "quantities": [{"quantity": "log₁₀ K of binding, with 12 outer waters", "methods_and_checks": ["Single points in def2-TZVPD and SMD water, with any CCSD(T) in a local approximation (DLPNO) and near its basis limit, on B3LYP-D4's structures and vibrations of the lowest forms that a learned potential proposed, at 25 °C. Any CCSD(T) has ωB97M-V's outer waters. All methods share their arrangements, which scatter by about 6 kJ/mol a solute, so small differences between members may be chance. Against 553 binding constants that were measured, or follow from measured constants, ωB97M-V's values with 12 outer waters were 2.5 powers of ten off on average (50% of their mean size), with a mean error of +1.8. The other methods' average misses were: PBE0-D3(BJ) 3.3, r²SCAN-D4 2.9, CCSD(T) 2.5 (on 131). Between like-charged cases that differ only in the ion or the ligand, the 2741 changes were off by 67% of their measured mean size, and 92% of the 1754 of a power of ten or more had the right sign. Within one oxidation state, the 2708 changes were off by 67% of their measured mean size, and 92% of the 1736 of a power of ten or more had the right sign. The check of ωB97M-V, whose marks were 2 powers of ten, 50% and 85%, was missed."], "members": [{"member": "5-aminotetrazolate, as CH₂N₅⁻", "note": "[Pb(CH₂N₅)(H₂O)₄]⁺ + CH₂N₅⁻ ⇌ [Pb(CH₂N₅)₂(H₂O)₃] + H₂O.", "ωB97M-V": 1.5, "PBE0-D3(BJ)": -0.4, "r²SCAN-D4": 0.0}, {"member": "acetate, as C₂H₃O₂⁻", "note": "[Pb(C₂H₃O₂)(H₂O)₃]⁺ + C₂H₃O₂⁻ ⇌ [Pb(C₂H₃O₂)₂(H₂O)] + 2 H₂O.", "ωB97M-V": 2.3, "PBE0-D3(BJ)": 2.3, "r²SCAN-D4": 1.8, "CCSD(T)": 3.5}, {"member": "chloride, as Cl⁻", "note": "[PbCl(H₂O)₃]⁺ + Cl⁻ ⇌ [PbCl₂(H₂O)] + 2 H₂O.", "ωB97M-V": -2.6, "PBE0-D3(BJ)": -0.6, "r²SCAN-D4": -2.4, "CCSD(T)": -0.7}, {"member": "fluoride, as F⁻", "note": "[PbF(H₂O)₃]⁺ + F⁻ ⇌ [PbF₂(H₂O)] + 2 H₂O.", "ωB97M-V": 0.2, "PBE0-D3(BJ)": 0.5, "r²SCAN-D4": 0.2, "CCSD(T)": 1.7}, {"member": "glycinate, as C₂H₄NO₂⁻", "note": "[Pb(C₂H₄NO₂)(H₂O)₃]⁺ + C₂H₄NO₂⁻ ⇌ [Pb(C₂H₄NO₂)₂] + 3 H₂O.", "ωB97M-V": 2.6, "PBE0-D3(BJ)": 4.0, "r²SCAN-D4": 2.5, "CCSD(T)": 3.8}, {"member": "nitrate, as NO₃⁻", "note": "[Pb(NO₃)(H₂O)₄]⁺ + NO₃⁻ ⇌ [Pb(NO₃)₂(H₂O)₂] + 2 H₂O. Its record lists a doubt.", "ωB97M-V": 1.5, "PBE0-D3(BJ)": 3.4, "r²SCAN-D4": 2.3}, {"member": "peroxide, as HO₂⁻", "note": "[Pb(HO₂)(H₂O)₅]⁺ + HO₂⁻ ⇌ [Pb(HO₂)(H₂O₂)(OH)(H₂O)] + 3 H₂O.", "ωB97M-V": 1.3, "PBE0-D3(BJ)": 3.2, "r²SCAN-D4": 1.3}, {"member": "phosphate, as H₂PO₄⁻", "note": "[Pb(H₂PO₄)(H₂O)₄]⁺ + H₂PO₄⁻ ⇌ [Pb(H₂PO₄)₂(H₂O)₃] + H₂O.", "ωB97M-V": 2.5, "PBE0-D3(BJ)": 2.7, "r²SCAN-D4": 1.9, "CCSD(T)": 2.3}, {"member": "silicate, as H₃SiO₄⁻", "note": "[Pb(H₃SiO₄)(H₂O)₃]⁺ + H₃SiO₄⁻ ⇌ [Pb(H₃SiO₄)₂(H₂O)₂] + H₂O.", "ωB97M-V": 4.6, "PBE0-D3(BJ)": 3.8, "r²SCAN-D4": 3.9, "CCSD(T)": 5.4}], "agreement": {"margin": 0.5, "all methods": {"on_each_member's_sign": {"agree": 7, "disagree": 0, "too_close_to_tell": 2}, "on_each_pair's_order": {"agree": 21, "disagree": 4, "too_close_to_tell": 11}}, "PBE0-D3(BJ) against ωB97M-V": {"on_each_member's_sign": {"agree": 7, "disagree": 0, "too_close_to_tell": 2}, "on_each_pair's_order": {"agree": 22, "disagree": 4, "too_close_to_tell": 10}, "mean_difference": 0.556, "mean_absolute_difference_as_percent_of_the_mean_size": 54.5, "mean_absolute_difference_in_changes_between_members_as_percent_of_their_mean_size": 73.2}, "r²SCAN-D4 against ωB97M-V": {"on_each_member's_sign": {"agree": 7, "disagree": 0, "too_close_to_tell": 2}, "on_each_pair's_order": {"agree": 25, "disagree": 0, "too_close_to_tell": 11}, "mean_difference": -0.267, "mean_absolute_difference_as_percent_of_the_mean_size": 23.0, "mean_absolute_difference_in_changes_between_members_as_percent_of_their_mean_size": 34.7}, "CCSD(T) against ωB97M-V": {"on_each_member's_sign": {"agree": 5, "disagree": 0, "too_close_to_tell": 1}, "on_each_pair's_order": {"agree": 12, "disagree": 0, "too_close_to_tell": 3}, "mean_difference": 1.07, "mean_absolute_difference_as_percent_of_the_mean_size": 45.9, "mean_absolute_difference_in_changes_between_members_as_percent_of_their_mean_size": 29.0}}}, {"quantity": "log₁₀ K of binding, with no outer waters", "methods_and_checks": ["Single points in def2-TZVPD and SMD water, with any CCSD(T) in a local approximation (DLPNO) and near its basis limit, on B3LYP-D4's structures and vibrations of the lowest forms that a learned potential proposed, at 25 °C. Each species' form was chosen by ωB97M-V, allowing for outer waters, and so needn't be its lowest without them, or in another method. Against 553 binding constants that were measured, or follow from measured constants, ωB97M-V's values with no outer waters were 9.3 powers of ten off on average (185% of their mean size), with a mean error of +9.3. Between like-charged cases that differ only in the ion or the ligand, the 2741 changes were off by 121% of their measured mean size, and 93% of the 1754 of a power of ten or more had the right sign. Within one oxidation state, the 2708 changes were off by 120% of their measured mean size, and 93% of the 1736 of a power of ten or more had the right sign. The check of ωB97M-V, whose marks were 2 powers of ten, 50% and 85%, was missed."]}, {"quantity": "the product's shortest bond from the centre to that ligand, in Å", "methods_and_checks": ["B3LYP-D4 in C-PCM water, with no outer waters. Each species' form was chosen by ωB97M-V, allowing for outer waters, and so needn't be its lowest without them, or in another method."], "members": [{"member": "5-aminotetrazolate, as CH₂N₅⁻", "note": "In [Pb(CH₂N₅)₂(H₂O)₃].", "B3LYP-D4": 2.456}, {"member": "acetate, as C₂H₃O₂⁻", "note": "In [Pb(C₂H₃O₂)₂(H₂O)].", "B3LYP-D4": 2.4}, {"member": "chloride, as Cl⁻", "note": "In [PbCl₂(H₂O)].", "B3LYP-D4": 2.659}, {"member": "fluoride, as F⁻", "note": "In [PbF₂(H₂O)].", "B3LYP-D4": 2.207}, {"member": "glycinate, as C₂H₄NO₂⁻", "note": "In [Pb(C₂H₄NO₂)₂].", "B3LYP-D4": 2.485}, {"member": "nitrate, as NO₃⁻", "note": "In [Pb(NO₃)₂(H₂O)₂].", "B3LYP-D4": 2.507}, {"member": "peroxide, as HO₂⁻", "note": "In [Pb(HO₂)(H₂O₂)(OH)].", "B3LYP-D4": 2.268}, {"member": "phosphate, as H₂PO₄⁻", "note": "In [Pb(H₂PO₄)₂(H₂O)₃].", "B3LYP-D4": 2.452}, {"member": "silicate, as H₃SiO₄⁻", "note": "In [Pb(H₃SiO₄)₂(H₂O)₂].", "B3LYP-D4": 2.261}]}]}